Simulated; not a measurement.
{"material": "amorphous SiO₂/largely crystalline HfO₂ with an oxide layer of 75% Sn and 25% W", "family": "dipole layers between amorphous silica and largely crystalline hafnia", "design": {"dopant": "Sn", "codopant": "W", "share": 25}, "added_cations_1e14_per_cm2": {"Sn": 5.44, "W": 1.81}, "method": "Learned potentials made this structure. NEP89 quenched the two films, and PET-MAD relaxed them, and then, with every mass set to 25 u, melted the middle of the stack at 5000 K, held it at 3200 K for 4.5 ps, cooled it to 1400 K in 9 ps and then to 100 K, and relaxed it. r²SCAN at 500 eV (PAW, Γ point, dipole correction) then relaxed it for up to 12 steps, towards 0.12 eV/Å. Atoms tagged 0 stayed where the potentials put them, and those tagged 2 moved as one body. The undoped stacks' and crystalline oxides' values were calculated beforehand in the DFT code, with the same PAW files. A threshold shift is the vacuum step of a blank, which is the same stack with a layer of HfO₂, less this stack's.", "check_against_measurements": "This method missed its check: for six elements, differences between mean shifts were 0.32 V off, where 0.25 was allowed and predicting no change gives 0.44. That supports a large change's direction, and not its size. The other quantities are unchecked. No measured shift was compared for Sn. No measured shift was compared for W.", "limits": "There is no silicon channel, gate metal or fixed charge, and the layer was put at the interface by hand. The potentials have no explicit long-range electrostatics. PET-MAD's energies favour large dipoles more than r²SCAN's do, so it probably exaggerates differences between layers. The slab's free faces can set its gap. The melt's height is fixed by an assumed volume for each oxide, which the added thickness mostly repeats.", "note": "This is one small glass. Its step scatters from glass to glass by 0.6 to 1.2 V, depending on the layer, so only the mean of many is a prediction. A state's shares are as the DFT code divides it among the atoms, and another division would give other shares.", "zero_of_the_shifts": "The blank only adds HfO₂ to HfO₂, which should shift nothing, yet its vacuum step lies 0.26 ± 0.05 V from that of the stack with no layer, for an unknown cause. So the zero of these shifts is unsure by about that much, and those from the blank were mostly more negative than the measured ones. This layer's mean shift is negative from the blank and positive from the stack with no layer, so the calculation doesn't show which way it moves a threshold.", "threshold_shift_of_all_cells_V": {"mean": -0.111, "standard_error": 0.076, "cells": 116, "mean_from_the_stack_with_no_layer": 0.153}, "r2SCAN": {"vacuum_step_hafnia_less_silica_eV": -2.092, "slab_gap_eV": 2.907, "highest_filled_state_shares": {"Si": 0.01, "O": 0.95, "Hf": 0.01, "W": 0.01, "Sn": 0.02}, "lowest_empty_state_shares": {"Si": 0.03, "O": 0.56, "Hf": 0.02, "W": 0.02, "Sn": 0.36}, "threshold_shift_V": 0.7, "largest_force_left_eV_per_angstrom": 0.076, "dopants": {"Sn": {"effective_coordination_number": 4.77, "oxygen_bond_angstrom": 2.004, "share_of_its_oxygens_on_Si": 0.39, "share_of_its_oxygens_on_Hf": 0.48}, "W": {"effective_coordination_number": 4.63, "oxygen_bond_angstrom": 1.836, "share_of_its_oxygens_on_Si": 0.1, "share_of_its_oxygens_on_Hf": 0.7}}, "Si_O_Si_bridges": 40, "oxygens_on_one_Si": 16, "O_O_bonds": 0}, "structure_from_the_learned_potentials": {"cell_angstrom": [10.5, 10.5, 30.0], "elements": "Si O O O O O O O O O Si Si O Si O O O O O Si O O Si Si Si O O Si O O O O O Si Si Si Si O O O Si O Si O O Si O Si O O O O O O O Si Si O O Si O Si Si O O Si O O O O O Si Hf Hf O Hf Hf O O O Hf O Hf O O O O O O O O O O O Hf Hf O O O O O O O O O O O Hf O O O Hf O Hf Hf O Hf O O Hf O Hf Hf O O Hf O O Hf O O Hf Hf O Hf O O O Hf O Hf O O Hf O O O O W Sn O O O O Sn O Sn O O W O O Sn O Sn Sn O O O O", "tags": "01001000000011111010000110011010001111010101011010101011001001100001111011121212221222222221112211222112122112121211121212221112211121211112122111111111111111111111111111", "positions_angstrom": [[1.001, 0.464, 6.373], [0.877, 9.101, 10.01], [0.733, 9.462, 5.746], [10.414, 1.648, 6.031], [1.746, 9.722, 19.07], [9.079, 9.995, 8.71], [3.467, 5.588, 7.585], [7.79, 6.24, 5.385], [2.524, 7.428, 5.76], [0.857, 7.606, 7.698], [3.625, 1.691, 6.836], [9.263, 5.832, 5.967], [9.257, 3.292, 11.854], [5.783, 8.61, 10.85], [10.433, 4.425, 17.04], [6.63, 3.328, 11.935], [7.783, 5.619, 12.411], [1.061, 4.887, 7.934], [0.73, 7.66, 12.173], [0.24, 6.236, 8.327], [2.949, 3.075, 7.323], [9.174, 3.035, 8.064], [0.988, 7.881, 6.095], [7.919, 4.256, 11.605], [3.091, 5.289, 10.948], [4.939, 6.402, 5.436], [7.831, 2.153, 6.007], [9.184, 1.776, 11.163], [0.14, 6.537, 9.897], [4.55, 7.909, 7.517], [4.925, 2.04, 10.228], [6.599, 3.22, 8.064], [0.977, 0.293, 7.979], [2.572, 4.368, 8.197], [7.038, 0.318, 19.964], [0.098, 10.352, 9.279], [1.15, 7.607, 10.621], [7.34, 9.103, 10.581], [10.41, 6.859, 5.375], [5.799, 8.098, 12.385], [3.802, 6.824, 6.552], [8.022, 2.07, 10.056], [9.294, 2.764, 6.441], [7.916, 4.663, 10.001], [5.089, 1.95, 6.169], [8.168, 0.306, 13.732], [2.598, 4.239, 9.794], [7.906, 3.385, 9.042], [0.98, 1.112, 17.154], [3.947, 0.714, 8.07], [8.905, 0.681, 12.337], [9.305, 6.053, 7.592], [10.434, 1.097, 10.34], [6.349, 5.993, 7.547], [2.394, 5.128, 12.393], [5.067, 3.134, 11.474], [7.565, 9.588, 9.041], [6.233, 4.165, 5.61], [2.655, 6.854, 10.488], [6.339, 5.727, 5.94], [6.504, 0.295, 8.815], [5.0, 0.635, 9.376], [2.295, 8.83, 15.114], [2.498, 0.951, 5.925], [7.126, 8.416, 8.022], [6.422, 2.822, 6.477], [9.533, 4.225, 5.715], [5.598, 0.867, 19.437], [5.585, 7.331, 9.846], [4.615, 4.689, 11.096], [4.767, 9.835, 10.408], [5.906, 7.376, 8.252], [1.84, 3.149, 20.425], [9.037, 3.001, 20.359], [6.216, 6.815, 15.012], [8.713, 7.07, 24.196], [4.98, 7.982, 20.569], [1.709, 8.325, 22.612], [3.345, 1.737, 20.342], [1.712, 0.35, 22.807], [3.462, 9.737, 23.096], [5.212, 8.325, 22.614], [3.455, 7.298, 17.867], [10.465, 5.921, 24.62], [3.462, 3.114, 24.567], [8.712, 5.598, 22.81], [10.462, 8.36, 24.569], [5.21, 3.074, 22.61], [6.958, 3.113, 24.566], [6.961, 8.363, 24.571], [3.463, 0.674, 24.62], [5.471, 3.969, 18.871], [0.084, 4.221, 20.981], [8.307, 10.034, 19.259], [3.462, 4.485, 23.096], [10.462, 9.735, 23.098], [9.003, 1.875, 18.162], [3.56, 4.161, 21.011], [10.463, 3.112, 24.565], [6.961, 0.673, 24.625], [1.712, 3.075, 22.611], [0.196, 1.787, 20.084], [1.573, 6.429, 17.866], [3.463, 5.923, 24.623], [1.072, 5.34, 14.875], [8.711, 8.325, 22.614], [5.214, 0.349, 22.806], [10.324, 0.283, 18.602], [3.213, 7.105, 19.986], [5.211, 5.599, 22.807], [5.304, 4.163, 15.141], [6.962, 9.736, 23.1], [0.004, 7.099, 20.142], [1.714, 7.07, 24.194], [6.871, 5.401, 19.188], [4.379, 2.581, 12.799], [5.188, 2.923, 20.45], [8.711, 0.349, 22.811], [5.399, 6.52, 17.949], [5.213, 1.82, 24.194], [3.486, 9.476, 21.037], [8.712, 1.821, 24.196], [5.211, 7.07, 24.196], [6.96, 5.924, 24.62], [4.665, 8.889, 18.775], [5.429, 2.086, 14.468], [7.138, 5.003, 16.969], [10.463, 0.673, 24.621], [1.713, 1.822, 24.194], [6.743, 9.509, 20.96], [8.744, 4.533, 19.096], [1.943, 4.597, 16.834], [6.96, 4.486, 23.095], [2.093, 3.764, 18.578], [10.463, 4.486, 23.095], [3.675, 5.752, 16.434], [6.92, 4.223, 20.95], [3.104, 7.948, 14.014], [8.604, 8.252, 20.407], [1.715, 5.6, 22.804], [1.55, 8.33, 20.532], [3.458, 8.364, 24.566], [8.711, 3.074, 22.612], [10.04, 6.009, 18.44], [3.018, 8.701, 16.549], [4.065, 0.899, 15.116], [1.824, 10.383, 14.949], [8.339, 7.058, 18.854], [2.509, 1.222, 16.114], [8.404, 2.205, 16.318], [8.668, 3.598, 14.923], [7.49, 1.68, 20.675], [0.844, 8.061, 14.959], [9.035, 6.852, 14.246], [3.659, 0.093, 19.264], [9.452, 6.757, 16.649], [7.304, 7.276, 13.325], [6.664, 0.801, 13.627], [2.369, 2.941, 15.652], [5.642, 5.562, 16.169], [9.828, 9.448, 17.208], [3.548, 1.118, 17.575], [9.507, 8.484, 15.565], [10.327, 9.487, 20.897], [9.612, 5.226, 15.324], [1.719, 6.608, 13.491], [8.186, 9.127, 14.038], [6.509, 2.015, 16.173], [6.655, 6.938, 20.587], [9.009, 0.736, 15.061]]}, "structure_after_r2SCAN": {"cell_angstrom": [10.5, 10.5, 30.0], "elements": "Si O O O O O O O O O Si Si O Si O O O O O Si O O Si Si Si O O Si O O O O O Si Si Si Si O O O Si O Si O O Si O Si O O O O O O O Si Si O O Si O Si Si O O Si O O O O O Si Hf Hf O Hf Hf O O O Hf O Hf O O O O O O O O O O O Hf Hf O O O O O O O O O O O Hf O O O Hf O Hf Hf O Hf O O Hf O Hf Hf O O Hf O O Hf O O Hf Hf O Hf O O O Hf O Hf O O Hf O O O O W Sn O O O O Sn O Sn O O W O O Sn O Sn Sn O O O O", "tags": "01001000000011111010000110011010001111010101011010101011001001100001111011121212221222222221112211222112122112121211121212221112211121211112122111111111111111111111111111", "positions_angstrom": [[1.001, 0.464, 6.373], [0.853, 9.118, 10.029], [0.733, 9.462, 5.746], [10.414, 1.648, 6.031], [1.529, 9.77, 19.09], [9.079, 9.995, 8.71], [3.467, 5.588, 7.585], [7.79, 6.24, 5.385], [2.524, 7.428, 5.76], [0.857, 7.606, 7.698], [3.625, 1.691, 6.836], [9.263, 5.832, 5.967], [9.241, 3.339, 11.841], [5.747, 8.637, 10.827], [10.242, 4.454, 17.042], [6.609, 3.403, 11.928], [7.789, 5.699, 12.36], [1.061, 4.887, 7.934], [0.656, 7.644, 12.173], [0.24, 6.236, 8.327], [2.949, 3.075, 7.323], [9.174, 3.035, 8.064], [0.988, 7.881, 6.095], [7.907, 4.312, 11.581], [3.068, 5.318, 10.953], [4.939, 6.402, 5.436], [7.831, 2.153, 6.007], [9.169, 1.814, 11.166], [0.119, 6.542, 9.894], [4.55, 7.909, 7.517], [4.942, 2.076, 10.205], [6.599, 3.22, 8.064], [0.977, 0.293, 7.979], [2.572, 4.368, 8.197], [6.824, 0.355, 19.981], [0.09, 10.368, 9.282], [1.112, 7.618, 10.626], [7.316, 9.105, 10.582], [10.41, 6.859, 5.375], [5.708, 8.143, 12.37], [3.802, 6.824, 6.552], [8.0, 2.086, 10.065], [9.294, 2.764, 6.441], [7.914, 4.683, 9.974], [5.089, 1.95, 6.169], [8.068, 0.368, 13.714], [2.583, 4.261, 9.802], [7.906, 3.385, 9.042], [0.818, 1.132, 17.142], [3.947, 0.714, 8.07], [8.844, 0.736, 12.342], [9.305, 6.053, 7.592], [10.411, 1.113, 10.346], [6.349, 5.993, 7.547], [2.394, 5.158, 12.416], [5.058, 3.187, 11.436], [7.565, 9.588, 9.041], [6.233, 4.165, 5.61], [2.622, 6.881, 10.507], [6.339, 5.727, 5.94], [6.504, 0.295, 8.815], [5.002, 0.658, 9.367], [2.117, 8.862, 15.12], [2.498, 0.951, 5.925], [7.126, 8.416, 8.022], [6.422, 2.822, 6.477], [9.533, 4.225, 5.715], [5.378, 0.917, 19.476], [5.566, 7.344, 9.843], [4.601, 4.744, 11.078], [4.747, 9.867, 10.398], [5.906, 7.376, 8.252], [1.61, 3.184, 20.44], [8.813, 3.043, 20.376], [6.059, 6.824, 14.961], [8.477, 7.096, 24.22], [4.764, 8.024, 20.593], [1.474, 8.35, 22.635], [3.108, 1.775, 20.332], [1.477, 0.376, 22.83], [3.226, 9.762, 23.119], [4.976, 8.35, 22.637], [3.252, 7.335, 17.877], [10.229, 5.946, 24.643], [3.226, 3.139, 24.59], [8.476, 5.624, 22.834], [10.226, 8.386, 24.592], [4.975, 3.1, 22.634], [6.722, 3.138, 24.59], [6.726, 8.389, 24.595], [3.228, 0.699, 24.644], [5.241, 4.016, 18.88], [-0.149, 4.261, 20.995], [8.098, 10.072, 19.289], [3.226, 4.511, 23.119], [10.226, 9.761, 23.122], [8.814, 1.912, 18.137], [3.328, 4.195, 21.03], [10.227, 3.138, 24.588], [6.725, 0.699, 24.648], [1.477, 3.101, 22.634], [-0.036, 1.828, 20.096], [1.384, 6.453, 17.887], [3.227, 5.948, 24.646], [0.893, 5.358, 14.866], [8.475, 8.35, 22.637], [4.978, 0.375, 22.83], [10.131, 0.345, 18.577], [2.999, 7.151, 20.003], [4.975, 5.625, 22.83], [5.128, 4.192, 15.147], [6.726, 9.761, 23.124], [-0.202, 7.145, 20.156], [1.478, 7.096, 24.217], [6.652, 5.443, 19.188], [4.333, 2.64, 12.747], [4.955, 2.974, 20.462], [8.475, 0.374, 22.834], [5.208, 6.567, 17.94], [4.977, 1.846, 24.217], [3.257, 9.522, 21.059], [8.476, 1.847, 24.219], [4.976, 7.096, 24.22], [6.725, 5.95, 24.644], [4.45, 8.926, 18.794], [5.29, 2.122, 14.445], [6.946, 5.06, 16.974], [10.227, 0.699, 24.644], [1.477, 1.848, 24.217], [6.513, 9.554, 20.98], [8.52, 4.561, 19.096], [1.754, 4.626, 16.842], [6.725, 4.512, 23.119], [1.849, 3.799, 18.596], [10.227, 4.512, 23.118], [3.484, 5.787, 16.444], [6.687, 4.262, 20.96], [2.962, 7.959, 14.066], [8.395, 8.291, 20.425], [1.479, 5.626, 22.827], [1.334, 8.379, 20.557], [3.222, 8.39, 24.589], [8.475, 3.1, 22.635], [9.842, 6.033, 18.475], [2.797, 8.758, 16.579], [3.906, 0.951, 15.085], [1.667, 10.418, 14.917], [8.145, 7.094, 18.878], [2.356, 1.236, 16.101], [8.246, 2.264, 16.29], [8.483, 3.676, 14.909], [7.288, 1.708, 20.695], [0.672, 8.097, 14.965], [8.882, 6.906, 14.281], [3.446, 0.129, 19.27], [9.295, 6.816, 16.688], [7.197, 7.316, 13.302], [6.566, 0.874, 13.607], [2.209, 2.97, 15.681], [5.457, 5.607, 16.15], [9.589, 9.524, 17.198], [3.398, 1.115, 17.561], [9.344, 8.525, 15.57], [10.112, 9.512, 20.94], [9.436, 5.287, 15.352], [1.625, 6.597, 13.497], [8.063, 9.194, 14.022], [6.354, 2.054, 16.163], [6.431, 6.978, 20.592], [8.893, 0.818, 15.045]]}, "run_times": ["melt and quench of 2 cells with the learned potential PET-MAD, 64 runs (170 atoms): 2,104 to 5,144 s each on 4 vCPUs (AMD EPYC, Intel Xeon).", "r²SCAN relaxation, 128 runs (170 atoms): 124 to 938 s each on 16 vCPUs (AMD EPYC, Intel Xeon).", "HSE06 single point, 3 runs (170 atoms): 432 to 1,078 s each on 16 vCPUs (AMD EPYC, Intel Xeon)."]}